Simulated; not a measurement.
{"formula": "Pt4Sn12Bi", "space_group": "Im-3", "property": "optical response and colour of a metal", "method": {"name": "r²SCAN", "program": "dft", "known_error": "In our tests on 21 metals, its reflectance near 633 nm missed the measured one by 4 percentage points in the median, but by 19 to 28 in copper, TiN and AuAl₂, and in an earlier test by 38 in VN."}, "notes": ["The spectrum is that of independent particles, without local fields or spin–orbit coupling. The free electrons' damping isn't calculated, but taken as 0.1 eV. The transitions between bands are smeared by 0.1 eV, and their lifetimes, which would smooth peaks and dips, are left out.", "A reflectance is a flat surface's at normal incidence, and the colour is that of its mirror reflection in daylight. They and ε are means over polarisations. The film is free-standing and has that mean ε, and the sunlight is AM1.5G. The sphere is far smaller than the wavelength, and a value for a range is a mean over photon energy.", "The lowest plasmon is taken as the first energy at which ε₁ rises through zero with an ε₂ under 2, or under 5 if that zero is sharp. The strongest peak of energy loss can lie far higher. Over 8 eV ε₁ often grazes zero, so the plasmon can be many eV wide, and another zero could have counted. Its energy hasn't been tested against measurement.", "The remaining notes are on the crystal's structure and ground state.", "r²SCAN puts grey tin, the reference for Sn, about 0.1 eV per atom too far below white tin, the metal (against the real difference in Mehl et al., arXiv:2010.07168). So a metal's formation energy can be about 0.1 eV too high for each Sn atom, as our fit to measured intermetallics also finds, with a wide scatter. That changes its energy above the hull only where elemental Sn is a competing phase."], "structure": {"cell": {"a": 9.526}, "sites": [["Pt", "8c", 0.25, 0.25, 0.25], ["Sn", "24g", 0, 0.1547, 0.3345], ["Bi", "2a", 0, 0, 0]], "relaxed_in": "r²SCAN", "starting_structure": "a calculated one from the Alexandria database"}, "values": {"unscreened_plasma_energy_of_free_electrons_eV": 4.25, "lowest_plasmon_eV": 14.51, "interband_onset_eV": null, "reflectance_percent": {"450 nm": 65, "550 nm": 63, "633 nm": 65, "650 nm": 66}, "permittivity_at_633_nm": {"ε1": -9.8, "ε2": 18}, "interband_ε2": {"0.5 eV": 141, "0.75 eV": 104, "1 eV": 67, "1.25 eV": 42, "1.5 eV": 26, "2 eV": 19, "3 eV": 12, "5 eV": 5.8}, "plasmonic_quality_−ε1/ε2_at_633_nm": 0.53, "colour_CIELAB": {"L*": 84, "a*": 1, "b*": -1, "C*": 1}, "sunlight_absorbed_by_an_opaque_piece_percent": 27, "daylight_through_a_10_nm_film_percent": 21, "absorption_of_a_small_sphere_in_water_um2_per_um3": {"400 to 700 nm": 14, "700 to 1350 nm": 2.8}, "mean_interband_ε2_from_800_to_2500_nm": 72}, "ground_state": {"method": "r²SCAN", "program": "dft", "energy_above_hull_meV_per_atom": 89, "magnetic_order": "none"}, "notes_on_the_results": {"notes": ["With the transitions between bands, the lowest plasmon lies at 14.51 eV, where the mean ε₁ rises through zero and ε₂, with the free electrons' part, is 0.59.", "The mean ε₂ of the transitions between bands is already over 1 at 0.3 eV, the lowest energy that is looked at, so no onset is given. A clear window, in which it stays under 1 just above the plasmon, is looked for only where the plasmon lies under 5 eV.", "The absorption of a small sphere of it in water has no strong, clear peak between 0.5 and 5 eV, but rises to 89 μm² per μm³ by 5 eV. The sphere's plasmon needs ε₁ near −3.5 and a small ε₂."]}, "run_times": {"this_property": ["r²SCAN single point with independent-particle optics (17 atoms, 6×6×6 k-mesh, 272 bands, k·p interpolation between the k-points): 4.3 min on 4 vCPUs (Intel Xeon)."]}}